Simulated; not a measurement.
{"formula": "Tl4PbTe3", "space_group": "I4/mcm", "property": "the gap in a hybrid made for molecules, with unscreened exchange at long range", "method": {"name": "a long-range corrected hybrid, starting from the crystal as relaxed in r²SCAN+rVV10", "program": "dft", "settings": {"hybrid": "CAM-B3LYP"}, "run_in": "CAM-B3LYP", "as_run": ["The DFT code calculated the crystal as relaxed in r²SCAN+rVV10, with no atom moved, in CAM-B3LYP, which has 19% exact exchange at short range and 65% at long range, with parameters fitted to molecules."], "in_general": "CAM-B3LYP (Yanai et al., 2004) and LC-ωPBE (Vydrov and Scuseria, 2006) lack a crystal's screening. Spin–orbit coupling and zero-point motion are left out. Allowing for those, in our tests CAM-B3LYP's gaps were 1 to 3 eV too wide in semiconductors and main-group oxides, and LC-ωPBE's 4 to 5, reaching 5 and 7 with partly filled d shells. CAM-B3LYP was within about 1 eV in alkali halides and alkaline-earth fluorides. The DFT code gives the levels and the moments. Our own scripts find the band edges, taking levels between the k-mesh's points from a like hybrid of shorter range.", "caveats": ["Spin–orbit coupling, which is left out, may narrow this gap. In our tests on 186 insulators with lead, pooled over methods from PBE and r²SCAN to hybrids and G₀W₀, it took 0.3 eV off the gap in the median, and up to 1.4."]}, "notes": ["The DFT code calculated the crystal as relaxed in r²SCAN+rVV10, with no atom moved, in CAM-B3LYP, which has 19% exact exchange at short range and 65% at long range, with parameters fitted to molecules."], "structure": {"cell": {"a": 8.87, "c": 13.137}, "sites": [["Tl", "16l", 0.146, 0.646, 0.1605], ["Pb", "4c", 0, 0, 0], ["Te", "4a", 0, 0, 0.25], ["Te", "8h", 0.3356, 0.8356, 0]], "relaxed_in": "r²SCAN+rVV10", "starting_structure": "a measured one from the Crystallography Open Database"}, "values": {"band_gap_by_CAM-B3LYP_in_eV": 2.5}, "notes_on_the_results": {"notes": ["Band gap (CAM-B3LYP): 2.50 eV, direct, at Γ. Spin–orbit coupling, which is left out, may narrow this gap. In our tests on 186 insulators with lead, pooled over methods from PBE and r²SCAN to hybrids and G₀W₀, it took 0.3 eV off the gap in the median, and up to 1.4. r²SCAN+rVV10's own gap is 0.36 eV, and direct."]}, "run_times": {"this_calculation": ["CAM-B3LYP single point (16 atoms, 3×3×3 k-mesh): 96 s on 16 vCPUs (AMD EPYC).", "The DFT code, double-range-separated hybrid single point with band energies (16 atoms, 3×3×3 k-mesh, bands at 3 k-points): 2.0 min on 16 vCPUs (AMD EPYC).", "Together these used 58 vCPU-minutes."]}}